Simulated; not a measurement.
{"formula": "CaTiW(PO4)3", "space_group": "Cc", "property": "electronic permittivity and Born charges", "method": {"name": "HSE06 perturbation theory, with the ions held, on the structure from r²SCAN+U (U = 1.4 eV on Ti and 3 eV on W), in its magnetic order", "program": "dft", "known_error": "In our tests of HSE06 on 15 magnetic insulators, beside four in which it gave no value or didn't finish, the electronic permittivity was typically 6% from the measured one, and no crystal's mean error was much over 10%, except in two compounds of Eu, whose values were 20 and 51% too high, but no tested crystal had a moment on a 4d or 5d metal."}, "notes": ["The indices and the reflectance, at normal incidence, hold well below the gap and above the vibrations, and the polarisability is by Clausius and Mossotti's relation. A single permittivity is a mean over directions, and the single index and the reflectance follow from the mean electronic permittivity. The principal indices are listed lowest first, and the birefringence is their spread.", "Tensors have x along a and y in the plane of a and b, and a Born tensor is that of the atom at its site's listed position, with a row for each direction of the field. An element's sites are numbered in the structure's order.", "The structure's stability wasn't tested in HSE06.", "The values leave out spin–orbit coupling.", "The remaining notes are on the crystal's structure and ground state.", "The gap in r²SCAN+U may be too narrow, but a U on Mo or W can also open a gap in a crystal that is really a metal.", "The magnetic orders were compared without spin–orbit coupling, which is strong on W, and can change which is lowest.", "r²SCAN+U can choose the wrong magnetic order, or give one to a crystal that really has none.", "A U can give moments to a compound with one d electron that really has none, as it does the metal SrVO₃, and VO₂, whose ions really pair.", "With a U, an order of the d orbitals can distort a crystal far more than it really does."], "caution": "Some of these results are doubtful; see the notes after them.", "structure": {"cell": {"a": 15.053, "b": 8.765, "c": 8.854, "beta": 124.63}, "sites": [["Ca", "4a", 0, 0.2485, 0], ["Ti", "4a", 0.1433, 0.2498, 0.4282], ["W", "4a", 0.3526, 0.2509, 0.0554], ["P", "4a", 0.1001, 0.3974, 0.7359], ["P", "4a", 0.2472, 0.0411, 0.2368], ["P", "4a", 0.3925, 0.3969, 0.7395], ["O", "4a", 0.0095, 0.3211, 0.7445], ["O", "4a", 0.09, 0.3532, 0.5621], ["O", "4a", 0.0896, 0.4291, 0.2385], ["O", "4a", 0.1665, 0.1447, 0.2403], ["O", "4a", 0.1863, 0.0536, 0.5635], ["O", "4a", 0.2057, 0.3424, 0.9113], ["O", "4a", 0.288, 0.3462, 0.5667], ["O", "4a", 0.3168, 0.0521, 0.9122], ["O", "4a", 0.3305, 0.1484, 0.2365], ["O", "4a", 0.4011, 0.3578, 0.9175], ["O", "4a", 0.4043, 0.4272, 0.2475], ["O", "4a", 0.4857, 0.3254, 0.7409]], "relaxed_in": "r²SCAN+U (U = 1.4 eV on Ti and 3 eV on W)", "starting_structure": "a calculated one from the Alexandria database"}, "values": {"electronic_permittivity": 3.02, "refractive_index": 1.74, "principal_refractive_indices": [1.716, 1.729, 1.769], "birefringence": 0.054, "reflectance_below_the_gap": 0.073, "electronic_polarisability_Å3_per_formula_unit": 23.1, "electronic_permittivity_tensor": [[2.99, 0, -0.02], [0, 2.94, 0], [-0.02, 0, 3.13]], "born_charges_e": [{"site": "Ca", "mean": 2.61, "tensor": [[2.26, 0.12, -0.01], [-0.07, 2.28, 0.05], [-0.01, 0, 3.3]]}, {"site": "Ti", "mean": 3.96, "tensor": [[3.99, -0.01, 0.02], [0, 4.02, -0.04], [-0.01, 0.03, 3.88]]}, {"site": "W", "mean": 4.94, "tensor": [[5.17, -0.02, -0.13], [0.21, 4.72, -0.41], [-0.09, -0.39, 4.94]]}, {"site": "P1", "mean": 4.16, "tensor": [[4.55, -0.15, 0.31], [-0.19, 4.03, -0.21], [0.69, 0.47, 3.91]]}, {"site": "P2", "mean": 4.16, "tensor": [[4.07, 0.26, 0.01], [0.11, 4.56, -0.2], [-0.72, -0.36, 3.86]]}, {"site": "P3", "mean": 4.15, "tensor": [[4.34, 0.22, -0.4], [0.33, 4.18, -0.09], [0.11, -0.7, 3.93]]}, {"site": "O1", "mean": -2.08, "tensor": [[-3.18, -0.9, -0.55], [-0.67, -1.28, -0.17], [-0.85, -0.46, -1.79]]}, {"site": "O2", "mean": -1.87, "tensor": [[-2.1, 0.55, 0.98], [0.52, -1.4, -0.52], [0.83, -0.58, -2.12]]}, {"site": "O3", "mean": -1.98, "tensor": [[-1.19, -0.34, 0.01], [-0.23, -3.09, 0.26], [-0.04, 0.57, -1.67]]}, {"site": "O4", "mean": -2.0, "tensor": [[-2.43, 0.92, 0.23], [0.99, -1.9, -0.15], [0.57, -0.27, -1.66]]}, {"site": "O5", "mean": -1.89, "tensor": [[-1.12, 0.1, -0.08], [0.03, -2.45, 1.19], [0.08, 1.01, -2.11]]}, {"site": "O6", "mean": -2.08, "tensor": [[-2.46, 0.78, -1.49], [0.74, -1.38, 0.85], [-1.35, 0.71, -2.39]]}, {"site": "O7", "mean": -1.88, "tensor": [[-2.01, -0.56, -0.94], [-0.6, -1.47, -0.61], [-0.95, -0.47, -2.16]]}, {"site": "O8", "mean": -1.96, "tensor": [[-0.93, 0.17, 0.1], [-0.03, -2.62, -1.52], [0.02, -1.35, -2.33]]}, {"site": "O9", "mean": -2.17, "tensor": [[-2.63, -1.19, 0.61], [-1.29, -2.03, 0.52], [0.87, 0.68, -1.84]]}, {"site": "O10", "mean": -2.08, "tensor": [[-2.39, -0.77, 1.44], [-0.87, -1.49, 0.91], [1.24, 0.81, -2.35]]}, {"site": "O11", "mean": -2.01, "tensor": [[-1.02, 0.41, 0.1], [0.25, -3.28, -0.42], [0.06, -0.83, -1.72]]}, {"site": "O12", "mean": -2.0, "tensor": [[-2.91, 0.77, -0.22], [0.61, -1.4, 0.11], [-0.46, 0.31, -1.67]]}]}, "ground_state": {"method": "r²SCAN+U", "program": "dft", "energy_above_hull_meV_per_atom": 14, "magnetic_order": "ferrimagnetic", "kind_of_order_is_decided_in_this_method": false}, "notes_on_the_results": {"notes": ["Where the gap without exact exchange is narrow or closed, as it is here, HSE06's electronic permittivity can be far off.", "The remaining notes are on the crystal's structure and ground state.", "The crystal's relaxation began in space group R3c with 36 atoms in the primitive cell, and didn't keep that symmetry.", "The lowest calculated mixture of competing phases rests on the fitted energy of W, with which that metal's compounds are usually off by 0.1 eV for each of its atoms, and seldom by over 0.3. Alloys and other metal-rich compounds of W are left out in r²SCAN+U, and one of them might lower the mixture.", "The magnetic order is undecided, since the lowest states are too close to rank with confidence.", "The gap depends on the order: in r²SCAN+U and on the same k-points, another state, with opposed spins and no net moment, has a gap that is 0.08 eV wider."]}, "run_times": {"this_property": ["HSE06 single point (36 atoms, 2×2×2 k-mesh, spin-polarised): 6.7 min on 16 vCPUs (Intel Xeon).", "HSE06 DFPT permittivity and Born charges with their ground state (36 atoms, 2×2×2 k-mesh, further k-points of its own for the field's response, spin-polarised): 9.7 min on 32 vCPUs (Intel Xeon).", "Together these used 7.0 vCPU-hours."]}}